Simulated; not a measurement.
{"formula": "Cu5Au6As", "space_group": "Immm", "property": "orbital make-up of the electronic states", "method": {"name": "r²SCAN, with Löwdin's projections of the states", "program": "our DFT code", "known_error": "In our tests on 61 crystals, our DFT code and VASP agreed within 0.05 eV on a centre and 1 point on a share nine times in ten, but another choice of orbitals often changes a share by 10 to 60% of itself, and typically moves a centre by 0.1 eV, or by 0.3 for an early metal's d and 0.7 for a metal's p."}, "notes": ["Our DFT code projects the states on free atoms' orbitals, made orthogonal by Löwdin's method, and our own script averages over energy, so counts and shares are approximate.", "A shell's centre is the mean energy of the middle 80% of its filled states, over all its element's atoms, and its marks are the means around their 10% and 90% points. Its count includes its share of the bonds, so a formally empty shell has one too.", "Energies are from the Fermi level, and states are counted down to −12 eV, or −17 for As 4s and As 4p. A shell may have gaps between its marks, so its centre is a mean and needn't be a level. Weight in a distant band can pull a mark far out, and the centre too.", "Densities of states are of both spins, and are converged to about 5%, except beside narrow peaks and in dips. Those at the Fermi level are averaged over about 0.1 eV, so beside a steep edge they take in its tail.", "These states are calculated without spin–orbit coupling, which would split Au 5d."], "caution": "Some of these results are doubtful; see the notes after them.", "structure": {"cell": {"a": 4.119, "b": 7.221, "c": 12.25}, "sites": [["Cu", "2a", 0, 0, 0], ["Cu", "4i", 0, 0, 0.3394], ["Cu", "4j", 0.5, 0, 0.1748], ["Au", "4h", 0, 0.2748, 0.5], ["Au", "8l", 0, 0.2361, 0.1704], ["As", "2d", 0.5, 0, 0.5]], "relaxed_in": "r²SCAN", "starting_structure": "a calculated one from the Alexandria database"}, "values": {"filled_shells": {"Cu 3d": {"electrons_per_atom": 9.8, "centre_eV": -2.47, "lower_mark_eV": -4.4, "upper_mark_eV": -1.7}, "Au 5d": {"electrons_per_atom": 9.7, "centre_eV": -4.75, "lower_mark_eV": -6.4, "upper_mark_eV": -2.3}, "As 4s": {"electrons_per_atom": 1.9, "centre_eV": -10.93, "lower_mark_eV": -12.6, "upper_mark_eV": -2.7}, "As 4p": {"electrons_per_atom": 3.8, "centre_eV": -4.14, "lower_mark_eV": -7.4, "upper_mark_eV": -0.6}}, "states_at_the_fermi_level_per_eV_per_atom": 0.28, "mean_states_per_eV_per_atom_in_ranges_from_the_fermi_level": {"−1.5 to 0 eV": 0.38, "−0.3 to 0 eV": 0.3, "0 to 0.3 eV": 0.28, "0 to 1.5 eV": 0.25}, "shares_at_the_fermi_level_percent": {"Cu 3d": 16, "As 4p": 16, "Au 5d": 15, "As 4s": 1, "the rest": 51}, "states_at_the_fermi_level_per_eV_per_atom_of_its_element": {"Cu 3d": 0.11, "Au 5d": 0.086, "As 4s": 0.044, "As 4p": 0.54}}, "ground_state": {"method": "r²SCAN", "program": "our DFT code", "energy_above_hull_meV_per_atom": 79, "magnetic_order": "none"}, "notes_on_the_results": {"notes": ["Within 1.5 eV of the Fermi level the density of states, per eV and atom and averaged over about 0.1 eV, is highest (0.63) at the lower end of that range. Within 1.5 eV of the Fermi level it is lowest (0.20) at +1.10 eV.", "The rest of the states lies in shells that aren't named, such as most elements' outer s, or in no orbital, as between the atoms. At the Fermi level it is so large that the named shells are a poor description. Most metals' empty p shells aren't projected on, so their neighbours' counts and shares take in part of that weight."]}, "run_times": {"this_property": ["Our DFT code, r²SCAN single point with density of states (12 atoms, 9×9×9 k-mesh, 17×17×17 k-mesh for the density of states): 96 s on 16 vCPUs (Intel Xeon)."]}}